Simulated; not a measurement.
{"formula": "AgAuF6", "space_group": "R-3", "property": "electronic permittivity and Born charges", "method": {"name": "HSE06 perturbation theory, with the ions held, on the structure from r²SCAN", "program": "dft", "known_error": "In our tests of HSE06 on 19 crystals without moments, the electronic permittivity was typically 2% from the measured one, and at worst 35% too low."}, "notes": ["The indices and the reflectance, at normal incidence, hold well below the gap and above the vibrations, and the polarisability is by Clausius and Mossotti's relation. A single permittivity is a mean over directions, and the single index and the reflectance follow from the mean electronic permittivity. The principal indices are listed lowest first, and the birefringence is their spread.", "Tensors have x along a and y in the plane of a and b, and a Born tensor is that of the atom at its site's listed position, with a row for each direction of the field.", "The structure's stability wasn't tested in HSE06.", "The values leave out spin–orbit coupling.", "The remaining notes are on the crystal's structure and ground state.", "r²SCAN puts Cu's and Ag's filled d levels too high, so such a compound's gap is typically 1 to 2 eV too narrow, and can close."], "caution": "Some of these results are doubtful; see the notes after them.", "structure": {"cell": {"a": 5.664, "c": 14.55}, "sites": [["Ag", "3a", 0, 0, 0], ["Au", "3b", 0, 0, 0.5], ["F", "18f", 0.023, 0.4284, 0.2445]], "relaxed_in": "r²SCAN", "starting_structure": "a calculated one from the Alexandria database"}, "values": {"electronic_permittivity": 7.29, "refractive_index": 2.7, "principal_refractive_indices": [2.669, 2.669, 2.762], "birefringence": 0.093, "reflectance_below_the_gap": 0.211, "electronic_polarisability_Å3_per_formula_unit": 21.8, "electronic_permittivity_tensor": [[7.12, 0, 0], [0, 7.12, 0], [0, 0, 7.63]], "born_charges_e": [{"site": "Ag", "mean": 0.58, "tensor": [[0.61, 1.06, 0], [-1.06, 0.61, 0], [0, 0, 0.52]]}, {"site": "Au", "mean": 3.33, "tensor": [[3.32, 1.46, 0], [-1.46, 3.32, 0], [0, 0, 3.36]]}, {"site": "F", "mean": -0.65, "tensor": [[-0.4, -0.95, 0.46], [-0.11, -0.91, 0.29], [0.1, 0.87, -0.65]]}]}, "ground_state": {"method": "r²SCAN", "program": "dft", "energy_above_hull_meV_per_atom": 0, "magnetic_order": "none"}, "notes_on_the_results": {"notes": ["Where the gap without exact exchange is narrow or closed, as it is here, HSE06's electronic permittivity can be far off."]}, "run_times": {"this_property": ["HSE06 single point (8 atoms, 4×4×4 k-mesh): 11 s on 16 vCPUs (AMD EPYC).", "HSE06 DFPT permittivity and Born charges with their ground state (8 atoms, 4×4×4 k-mesh, 8×8×8 k-mesh for the field's response in a reduced basis, 10×10×10 k-mesh for the sum of the electric susceptibility, 3×3×3 k-mesh for the exact exchange in that response): 7.5 min on 32 vCPUs (Intel Xeon).", "Together these used 4.0 vCPU-hours."]}}